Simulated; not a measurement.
{"formula": "Na5InI6", "space_group": "C2/m", "property": "electric field gradients and quadrupole couplings", "method": {"name": "r²SCAN+rVV10", "program": "dft", "known_error": "In our tests on 74 crystals, 83 quadrupole couplings of various elements lay typically 10% from the measured ones, and within 25% four times in five, though small ones can be far off."}, "notes": ["The gradients are for atoms at rest. Vzz is the tensor's principal value of largest size. A coupling is the size of eQVzz/h, for the isotope's tabulated quadrupole moment Q (Stone, IAEA, INDC(NDS)-0833, 2021). A site's number counts its element's sites in the structure's order.", "Spin–orbit coupling is left out, which can move the gradients at and beside In and I. In our tests it moved some heavy elements' by next to nothing, and Bi's in Bi₂Se₃ by over half.", "The remaining notes are on the crystal's structure and ground state.", "The gap of a halide in r²SCAN+rVV10 is typically 25 to 35% too narrow, by our tests."], "caution": "Some of these results are doubtful; see the notes after them.", "values": {"sites": {"Na1": {"Vzz_1e21_V_per_m2": -0.38, "asymmetry": 0.42, "isotope": "23Na", "quadrupole_coupling_size_MHz": 0.966, "highest_NQR_line_MHz": 0.497}, "Na2": {"Vzz_1e21_V_per_m2": 0.22, "asymmetry": 0.13, "isotope": "23Na", "quadrupole_coupling_size_MHz": 0.555, "highest_NQR_line_MHz": 0.278}, "Na3": {"Vzz_1e21_V_per_m2": -0.071, "asymmetry": 0.58, "isotope": "23Na", "quadrupole_coupling_size_MHz": 0.179, "highest_NQR_line_MHz": 0.094}, "In": {"Vzz_1e21_V_per_m2": 0.53, "asymmetry": 0.28, "isotope": "115In", "quadrupole_coupling_size_MHz": 9.91, "highest_NQR_line_MHz": 1.64}, "I1": {"Vzz_1e21_V_per_m2": -2.55, "asymmetry": 0.9, "Vzz_axis": "along b", "isotope": "127I", "quadrupole_coupling_size_MHz": 42.4, "highest_NQR_line_MHz": 11.4}, "I2": {"Vzz_1e21_V_per_m2": 3.0, "asymmetry": 0.26, "Vzz_axis": "at 14° to its shortest bond (to Na)", "isotope": "127I", "quadrupole_coupling_size_MHz": 49.9, "highest_NQR_line_MHz": 14.8}}}, "structure": {"cell": {"a": 7.974, "b": 13.802, "c": 7.952, "beta": 109.59}, "sites": [["Na", "2a", 0, 0, 0], ["Na", "4g", 0, 0.3382, 0], ["Na", "4h", 0, 0.1681, 0.5], ["In", "2d", 0, 0.5, 0.5], ["I", "4i", 0.238, 0, 0.7589], ["I", "8j", 0.2394, 0.1743, 0.2426]], "relaxed_in": "r²SCAN+rVV10", "starting_structure": "a calculated one from the Alexandria database"}, "ground_state": {"method": "r²SCAN+rVV10", "program": "dft", "energy_above_hull_meV_per_atom": 22, "magnetic_order": "none"}, "notes_on_the_results": {"notes": ["By Löwdin's projections, I1's p orbital along the axis of Vzz holds 1.90 electrons, and the two across it 1.86 each on average; I2's p orbital along the axis of Vzz holds 1.82 electrons, and the two across it 1.90 each on average. These counts move charge from anions to cations, so they compare only between sites with like neighbours, and to about 0.03 electron. In our tests an imbalance of under 0.2 electron followed the gradient poorly.", "Where the asymmetry is near 1, Vzz's sign and axis say little."]}, "run_times": {"this_property": ["r²SCAN+rVV10 single point with electric field gradients (12 atoms, 96 k-points): 20 s on 16 vCPUs (Intel Xeon).", "r²SCAN+rVV10 single point (12 atoms, 96 k-points): 19 s on 16 vCPUs (Intel Xeon).", "Together these used 10 vCPU-minutes."]}}